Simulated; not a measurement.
{"defect": "a vacancy of O", "place": "5.5 Å into the amorphous Al₂O₃ from interface 2, monolayer WSe₂ over amorphous Al₂O₃", "stack": "amorphous Al₂O₃ on monolayer WSe₂", "series": ["the O vacancy in a stack of amorphous Al₂O₃ on monolayer WSe₂, by its depth at interface 2, monolayer WSe₂ over amorphous Al₂O₃"], "model": "The clean cell has 220 atoms and is 13.2 × 11.4 Å in the plane. It repeats 6 Å of monolayer WSe₂ and 13 Å of amorphous Al₂O₃, with no vacuum. The periodic stack alternates unstrained monolayer WSe₂ with amorphous Al₂O₃, whose outermost O atoms are 11 Å apart, across van der Waals gaps. The oxide's faces have 2.7 H atoms per nm², in six hydroxyl groups and one water molecule that is bound to Al. The oxide was melted and quenched alone, between flat walls, on the learned potential NEP89, and then annealed on the learned potential PET-MAD, while a restraint kept the film from polarising along the normal. This one was chosen from 8 that r²SCAN+rVV10 relaxed, by their energies, gaps, built-in fields and odd coordinations. r²SCAN+rVV10 aged it by keeping whichever of 126 local disturbances lowered it, and relaxed its atoms and its period. It is one model of many possible local structures.", "method": "Plane-wave PAW DFT in our DFT code, with waves that fade out about a cutoff of 510 eV and end at 561, the one k-point (¼, ¼, ¼) and 0.01 eV of Gaussian smearing. The meta-GGA r²SCAN and the screened hybrid HSE06 each relaxed all the atoms, at a fixed lattice. In this stack r²SCAN has rVV10 and HSE06 has D3(BJ), and the others have no dispersion. In the model that corrects for periodic images, the sheet has its bulk crystal's permittivities over one layer's spacing, and a further 0.6 Å of vacuum, with smoothed edges, parts it from the insulator on each side. That width was fitted to the far atoms' potentials in 58 charged states of such stacks with glasses, and in five with h-BN. The learned potential PET-MAD, which knows no charge, relaxed 86 starts near this site and proposed 15 forms. Rough neutral single points, and then the relaxed states' orbitals, suggested which charges could be stable with the Fermi level between about -1.6 and 3.1 eV on HSE06's scale below. No charge past ±4 was tried, nor past ±2 in a cell that differs from the clean one only by an O atom or an added H. r²SCAN relaxed the likeliest forms, and some that were built by rule, with the charge +2, +1 or 0. In each charge that it held, it also relaxed any new form among the lowest two that another learned potential found from those forms and 32 or more distortions. That search had two rounds, whose starts and forms are counted together, repeats included. The second had more and other distortions, and handed up to twice as many forms to r²SCAN. HSE06 relaxed the lowest of them and further starts, with the charge +2, +1 or 0. Each charge's lowest state was then solved again, in every functional, with a free spin and a search for lower electronic states. A charge counts only if it stays at the defect. Its periodic images are removed by this study's own solution of Komsa and Pasquarello's model, with a Gaussian charge and a fitted dipole between layers of calculated permittivity, lined up at the far atoms. As a check, HSE06 relaxed each state again in a cell of twice the area, without that search. A layer's band edges are calculated apart, in the same functional on a k-mesh, and lined up by the potential at its inner atoms. They are the bulk material's, and lack a thin layer's confinement, though a monolayer's are those of the lone sheet. A crystal's have r²SCAN's shift from spin–orbit coupling, which nothing else has, and a glass's lie in the tails of its bands. No energy has vibrations or temperature.", "known_errors": "Against 10 measured levels of dangling bonds at Si and SiC under SiO₂, HSE06 was 0.58 eV off on average (28% of the gap). That failed our check, as it did no better between like cases than predicting no change. On Si its +1/0 levels were on average 0.31 eV too low (28%), and its 0/−1 levels 0.13 eV too high (12%). On SiC those of a C adatom over a second-layer C, which may not be the measured centre, were 2.01 eV too high (62%). Against 46 measured levels of main-group defects in bulk crystals, placed in the middle of such stacks' channels, HSE06 gave a value for 43, and was 0.13 eV off on average (7% of the gap). That missed our marks, but beat predicting no change between like cases. Against 24 measured levels of transition metals placed likewise, HSE06 was 0.18 eV off on average (13% of the gap). That passed our check. Against 9 measured levels in insulators, which are less surely assigned, HSE06 gave a value for 7, and was 0.54 eV off on average (8% of the insulator's calculated gap), mostly too low. That missed our marks, but beat predicting no change between like cases. Against 36 measured valence offsets at insulators, HSE06 was 0.73 eV off on average (36% of their size), mostly too low. That missed our marks, but beat predicting no change between like cases. HSE06's isotropic hyperfine couplings were a median of 22% from 9 measured ones. That missed our marks, but beat predicting no change between like cases. A 4×4 k-mesh moved r²SCAN's formation energies of seven defects by up to 0.03 eV (about 1%) in a stack on Si that is 12 Å wide, and a Si vacancy's by 0.18 eV (about 5%) in one of 11 Å. The search for forms had one round unless the method says two, and it can miss a lower one, above all in a glass. After one round, a harder search put some charge over 0.1 eV lower in r²SCAN in 18 of 70 random defects, by 0.55 eV on average (19% of those formation energies) and up to 1.3. After two, a third round did so in 8 of 50 others, by 0.47 eV on average (23% of those formation energies) and up to 1.0. A state with fewer than two unpaired electrons had our DFT code's light search for lower electronic states, and its standard one lowered none of 180 such states. In 139 defects, VASP's r²SCAN levels on the same structures differed by 0.02 eV on average (0.8% of the first layer's HSE06 gap).", "notes": ["In HSE06's charge +2 the stack has rebonded well beyond the defect, and an atom over 5 Å away has moved by over 1 Å. Its energy and levels include that rearrangement.", "In HSE06's charge +2 the whole sheet has slid along the film, as only so small a cell allows. That is in its energy.", "In HSE06 the far atoms' potential fits the model of charge +2 poorly, so its correction is less sure.", "No vacancy was annealed. An ionic glass can close up around an ionised one, so charge +2 may reach lower forms, which would raise its levels. In two bulk cells of amorphous IGZO, anneals gained 0.5 to 0.9 eV, though much of that may have been the glass's own ageing.", "The defect may have further levels in its own layer's wider gap, since a charge whose orbital lies in the bands of monolayer WSe₂ can't be kept on it here.", "At a level outside the gap of monolayer WSe₂, one of the two charges would in time give its carrier to those bands. It stays at the defect here, since this thin cell's gap is wider or its own atoms hold it.", "In the cell of twice the area, the stack rearranged far from the defect in charge +2, so that gives no check."], "conventions": "Edges, levels and orbitals count from each functional's own valence edge of monolayer WSe₂, where that layer comes nearest to the defect. A formation energy has the Fermi level there, and exchanges atoms with O₂ molecules. Atoms keep their numbers in the clean stack. The near atoms' places count from the defect's centre, with z across the layers. Each is at its periodic image nearest that, so a bond may cross the cell's edge. An IAO charge is an atom's charge in our DFT code's intrinsic atomic orbitals. A distortion leaves out any shift of the whole sheet against the film.", "the_site_in_the_clean_stack_in_HSE06": {"atoms": [{"atom": "O171", "bonds_angstrom": ["Al 1.749", "Al 1.750", "Al 1.963"], "bond_angles_degrees": [106.5, 124.8, 128.6], "iao_charge": -0.88}], "distances_between_its_neighbours_angstrom": [2.8, 3.29, 3.35]}, "band_edges_eV": {"HSE06": {"monolayer WSe₂": {"valence": 0.0, "conduction": 1.75}, "amorphous Al₂O₃": {"valence": -2.31, "conduction": 3.13}}, "HISS": {"monolayer WSe₂": {"valence": 0.0, "conduction": 1.82}, "amorphous Al₂O₃": {"valence": -2.9, "conduction": 3.61}}, "TASK": {"monolayer WSe₂": {"valence": 0.0, "conduction": 1.49}, "amorphous Al₂O₃": {"valence": -1.77, "conduction": 4.34}}, "r²SCAN": {"monolayer WSe₂": {"valence": 0.0, "conduction": 1.41}, "amorphous Al₂O₃": {"valence": -1.64, "conduction": 2.66}}}, "lowest held charges as the Fermi level rises through the gap of monolayer WSe₂": {"HSE06": ["+2", "0"], "HISS": ["+2", "0"], "TASK": ["+2", "0"], "r²SCAN": ["+2", "0"]}, "charge_transition_levels": [{"charges": "+2/+1", "eV": {"HSE06": 2.06, "HISS": 2.27, "TASK": 1.37, "r²SCAN": 1.63}, "against monolayer WSe₂": {"over the conduction edge": ["HSE06", "HISS", "r²SCAN"], "in the gap": ["TASK"]}, "in_HSE06": {"both_charges_can_be_the_lowest": false, "note": "The two charges differ in their bonds, so the distortion and any relaxation energy include that rebonding, which may have a barrier.", "from the edges of monolayer WSe₂, eV": {"over_valence": 2.06, "under_conduction": -0.31}, "from the edges of amorphous Al₂O₃, eV": {"over_valence": 4.37, "under_conduction": 1.07}}}, {"charges": "+2/0", "eV": {"HSE06": 1.43, "HISS": 1.66, "TASK": 1.24, "r²SCAN": 1.19}, "against monolayer WSe₂": {"in the gap": ["HSE06", "HISS", "TASK", "r²SCAN"]}, "in_HSE06": {"both_charges_can_be_the_lowest": true, "note": "The two charges differ in their bonds, so the distortion and any relaxation energy include that rebonding, which may have a barrier.", "from the edges of monolayer WSe₂, eV": {"over_valence": 1.43, "under_conduction": 0.32}, "from the edges of amorphous Al₂O₃, eV": {"over_valence": 3.74, "under_conduction": 1.7}}}, {"charges": "+1/0", "eV": {"HSE06": 0.8, "HISS": 1.05, "TASK": 1.11, "r²SCAN": 0.74}, "against monolayer WSe₂": {"in the gap": ["HSE06", "HISS", "TASK", "r²SCAN"]}, "in_HSE06": {"both_charges_can_be_the_lowest": false, "mass_weighted_distortion_angstrom_root_u": 7.3, "note": "The two charges differ in their bonds, so the distortion and any relaxation energy include that rebonding, which may have a barrier.", "from the edges of monolayer WSe₂, eV": {"over_valence": 0.8, "under_conduction": 0.95}, "from the edges of amorphous Al₂O₃, eV": {"over_valence": 3.11, "under_conduction": 2.33}, "eV in a cell of twice the area": 0.72}}], "U = E(q+1) + E(q−1) − 2E(q), in eV, by q": {"+1": {"HSE06": -1.26, "HISS": -1.22, "TASK": -0.26, "r²SCAN": -0.89}}, "charge_states": [{"charge": "+2", "formation_energy_eV": {"HSE06": 3.3, "HISS": 3.11, "r²SCAN": 4.0}, "in_HSE06": {"net_spin_moment_mu_B": 0, "atoms": [{"atom": "Al77", "bonds_angstrom": {"O211": 1.727, "O177": 1.779, "O146": 1.785, "O169": 1.822}, "bond_angles_degrees": [88.8, 99.0, 105.8, 105.8, 124.1, 135.0], "iao_charge": 1.37, "iao_charge_in_the_clean_stack": 1.32}, {"atom": "Al88", "bonds_angstrom": {"O153": 1.703, "O200": 1.735, "O135": 1.795, "O165": 1.799}, "bond_angles_degrees": [85.7, 97.4, 101.1, 107.0, 118.0, 149.2], "iao_charge": 1.35, "iao_charge_in_the_clean_stack": 1.32}, {"atom": "Al103", "bonds_angstrom": {"O197": 1.762, "O118": 1.77, "O205": 1.799, "O174": 1.823, "O130": 2.116}, "iao_charge": 1.33, "iao_charge_in_the_clean_stack": 1.27}, {"atom": "Al51", "bonds_angstrom": {"O141": 1.756, "O194": 1.781, "O132": 1.811, "O175": 1.837}, "bond_angles_degrees": [94.4, 100.3, 103.5, 109.0, 114.9, 134.0], "iao_charge": 1.37, "iao_charge_in_the_clean_stack": 1.37}, {"atom": "O172", "bonds_angstrom": {"Al90": 1.699, "Al86": 1.76}, "bond_angles_degrees": [113.8], "iao_charge": -0.93, "iao_charge_in_the_clean_stack": -0.89}, {"atom": "Al52", "bonds_angstrom": {"O125": 1.729, "O134": 1.735, "O133": 1.809, "O113": 1.82}, "bond_angles_degrees": [89.0, 102.7, 109.0, 115.0, 120.4, 121.5], "iao_charge": 1.36, "iao_charge_in_the_clean_stack": 1.32}, {"atom": "O153", "bonds_angstrom": {"Al88": 1.703, "Al60": 1.745, "Al64": 2.081}, "bond_angles_degrees": [91.2, 126.9, 141.8], "iao_charge": -0.9, "iao_charge_in_the_clean_stack": -0.88}, {"atom": "Al95", "bonds_angstrom": {"O155": 1.769, "O193": 1.801, "O135": 1.867, "O211": 1.881, "O138": 2.0}, "iao_charge": 1.32, "iao_charge_in_the_clean_stack": 1.31}], "distances_across_the_defect_angstrom": {"Al88–Al103": 3.73, "Al77–Al88": 3.84, "Al77–Al103": 4.96}, "new_bonds_angstrom": {"Se30–Al106": 2.53, "Al50–O137": 2.05, "Al51–O175": 1.84, "Al64–O161": 1.92, "Al77–O169": 1.82, "Al79–O207": 1.95, "Al88–O153": 1.7, "Al99–O123": 2.14, "Al103–O130": 2.12, "Al112–O165": 2.23}, "broken_bonds_angstrom": {"Al51–O172": 2.66, "Al52–O153": 3.28, "Al95–O150": 2.6, "Al100–O169": 3.17, "Al103–O207": 3.33, "Al106–O191": 2.72, "Al108–O137": 3.0, "Al111–O183": 2.8}, "largest_move_of_a_host_atom_angstrom": {"within 5 Å": 1.35, "beyond": 1.31}, "included_correction_for_periodic_images_eV": 0.39, "near_atoms_angstrom": {"O153": [0.2, 1.56, 1.19], "Al88": [-0.98, 1.86, 0.0], "O118": [2.12, -0.04, 1.0], "O211": [-1.5, -1.4, -1.19], "Al103": [2.25, 0.15, -0.75], "O174": [1.64, -1.16, -1.86], "O135": [-2.12, 1.22, -1.23], "O186": [0.13, -0.86, 2.63], "Al77": [-2.18, -1.77, 0.36], "O197": [1.64, 1.38, -1.86], "Al60": [-0.05, 0.82, 2.75], "Al94": [-0.02, -1.79, -2.24], "O146": [-2.68, -0.21, 1.06], "O177": [-0.86, -2.78, 1.01], "O200": [-0.06, 2.99, -0.95], "Al67": [1.8, -1.51, 2.08], "Al64": [2.24, 1.76, 1.56], "O193": [-0.74, -0.3, -3.18], "Al95": [-2.35, -0.23, -2.39], "O207": [2.09, -2.75, 0.86], "O165": [-2.44, 2.46, 0.85], "O130": [3.22, 1.91, -0.07], "O205": [3.94, -0.28, -1.19], "O133": [2.14, 3.66, 1.62], "O169": [-3.37, -3.0, 0.98], "O155": [-3.5, -1.44, -2.96], "O113": [-0.75, 3.86, 2.9], "O138": [-3.34, 1.19, -3.39], "Al52": [1.03, 4.21, 2.95], "Al86": [-5.12, -1.5, -2.08], "Al90": [-5.02, -3.07, 0.35], "O134": [1.85, 3.66, 4.37], "O172": [-5.1, -3.1, -1.34], "O125": [0.68, -5.54, 2.73], "O141": [-4.34, 5.64, -1.03], "O194": [5.76, -4.78, -1.13], "O175": [6.57, 4.14, -1.45], "Al51": [-5.96, -5.59, -1.7], "O132": [-5.82, -5.07, -3.43]}}, "higher_forms_without_the_electronic_search": {"r²SCAN": [{"eV_higher": 0.11, "net_spin_moment_mu_B": 0, "new_bonds_angstrom": {"Se30–Al106": 2.61, "Al50–O137": 1.99, "Al77–O169": 1.83, "Al88–O153": 1.94, "Al98–O114": 2.06}, "broken_bonds_angstrom": {"Al74–O200": 2.72, "Al95–O150": 2.55, "Al100–O169": 3.19, "Al106–O191": 2.58, "Al108–O137": 2.7}}, {"eV_higher": 0.65, "net_spin_moment_mu_B": 0, "new_bonds_angstrom": {"Al50–O137": 1.98, "Al68–O122": 2.24, "Al77–O186": 1.86, "Al87–O205": 2.1, "Al88–O153": 1.86, "Al98–O114": 1.98, "Al104–O178": 2.17}, "broken_bonds_angstrom": {"Al49–O164": 2.66, "Al50–O170": 3.19, "Al74–O200": 3.18, "Al81–O178": 2.45, "Al95–O150": 2.68, "Al100–O142": 3.05, "Al108–O137": 2.89, "Al110–O205": 2.59}}, {"eV_higher": 0.84, "net_spin_moment_mu_B": 0, "new_bonds_angstrom": {"Al50–O137": 1.96, "Al77–O186": 1.86, "Al88–O153": 1.84, "Al98–O114": 2.11}, "broken_bonds_angstrom": {"Al52–O153": 2.43, "Al95–O150": 2.58, "Al100–O169": 3.14, "Al108–O137": 2.67}}]}}, {"charge": "+1", "formation_energy_eV": {"HSE06": 5.36, "HISS": 5.38, "r²SCAN": 5.63}, "in_HSE06": {"net_spin_moment_mu_B": 1, "atoms": [{"atom": "Al77", "bonds_angstrom": {"O211": 1.739, "O177": 1.781, "O146": 1.79, "O186": 1.979}, "bond_angles_degrees": [80.6, 92.8, 99.2, 107.2, 115.3, 152.9], "iao_charge": 1.16, "iao_charge_in_the_clean_stack": 1.32}, {"atom": "Al88", "bonds_angstrom": {"O200": 1.739, "O165": 1.795, "O135": 1.952, "O153": 2.104}, "bond_angles_degrees": [80.9, 92.1, 96.2, 97.4, 115.4, 170.4], "iao_charge": 1.06, "iao_charge_in_the_clean_stack": 1.32}, {"atom": "Al103", "bonds_angstrom": {"O118": 1.803, "O174": 1.824, "O205": 1.834, "O197": 1.845, "O207": 2.037}, "iao_charge": 1.28, "iao_charge_in_the_clean_stack": 1.27}, {"atom": "Al100", "bonds_angstrom": {"O177": 1.744, "O158": 1.763, "O160": 1.81, "O169": 1.882}, "bond_angles_degrees": [87.9, 97.1, 105.4, 110.9, 117.1, 137.5], "iao_charge": 1.4, "iao_charge_in_the_clean_stack": 1.34}, {"atom": "O142", "bonds_angstrom": {"Al49": 1.778, "Al50": 1.788, "Al94": 1.889}, "bond_angles_degrees": [95.5, 123.3, 123.8], "iao_charge": -0.91, "iao_charge_in_the_clean_stack": -0.87}], "distances_across_the_defect_angstrom": {"Al77–Al88": 2.85, "Al77–Al103": 3.65, "Al88–Al103": 3.68}, "new_bonds_angstrom": {"Al68–O122": 2.29, "Al77–O186": 1.98, "Al88–O153": 2.1}, "broken_bonds_angstrom": {"Al100–O142": 2.77}, "largest_move_of_a_host_atom_angstrom": {"within 5 Å": 0.55, "beyond": 0.35}, "hirshfeld_spins": {"Al88": 0.33, "Al77": 0.22, "O135": 0.05, "O186": 0.05}, "hyperfine_couplings_MHz": [{"atom": "Al88", "isotope": "Al-27", "isotropic": 614.5, "principal_values": [582.0, 583.0, 678.6]}, {"atom": "Al77", "isotope": "Al-27", "isotropic": 190.7, "principal_values": [173.0, 173.7, 225.3]}, {"atom": "O135", "isotope": "O-17", "isotropic": -45.2, "principal_values": [-60.0, -37.9, -37.8]}, {"atom": "O186", "isotope": "O-17", "isotropic": -43.7, "principal_values": [-58.0, -36.7, -36.4]}], "localised_orbitals": [{"eV": -0.48, "spin": "up", "filling": 1.0, "share_on_the_near_atoms": 0.91, "largest_shares": {"Al88": 0.33, "Al77": 0.2, "O211": 0.06, "O186": 0.06}}, {"eV": 2.16, "spin": "down", "filling": 0.0, "share_on_the_near_atoms": 0.38, "largest_shares": {"Al88": 0.12, "Al77": 0.08, "W26": 0.04, "W41": 0.04}}, {"eV": 2.17, "spin": "down", "filling": 0.0, "share_on_the_near_atoms": 0.38, "largest_shares": {"Al88": 0.12, "Al77": 0.08, "W23": 0.04, "W41": 0.03}}], "included_correction_for_periodic_images_eV": 0.12, "near_atoms_angstrom": {"Al77": [-1.18, -1.11, 0.56], "Al88": [-0.83, 1.7, 0.29], "O118": [1.97, 0.18, 1.03], "Al103": [2.13, -0.24, -0.72], "O211": [-1.41, -1.43, -1.13], "O186": [-0.08, -0.94, 2.19], "O197": [1.64, 1.3, -1.61], "O135": [-2.11, 1.17, -1.09], "O153": [0.43, 1.99, 1.95], "O146": [-2.7, -0.37, 1.16], "O207": [2.12, -2.07, 0.19], "O174": [1.62, -1.16, -2.21], "Al94": [-0.07, -1.85, -2.33], "Al67": [1.83, -1.5, 1.83], "O200": [-0.03, 2.95, -0.62], "O177": [-0.97, -2.84, 0.94], "O165": [-2.35, 2.2, 1.11], "O142": [0.5, -3.41, -1.44], "O205": [3.91, -0.3, -1.14], "Al49": [2.13, -3.61, -0.76], "Al100": [-1.73, -4.12, 0.04], "O169": [-3.32, -3.74, 0.98], "Al50": [-0.23, -4.55, -2.61], "O158": [-1.89, -4.62, -1.64], "O160": [-0.98, -5.65, 0.65]}}, "change of HSE06's formation energy in a cell of twice the area, eV": 0.06}, {"charge": "0", "formation_energy_eV": {"HSE06": 6.16, "HISS": 6.43, "r²SCAN": 6.37}, "in_HSE06": {"net_spin_moment_mu_B": 0, "atoms": [{"atom": "Al77", "bonds_angstrom": {"O211": 1.777, "O177": 1.779, "O146": 1.816, "Al88": 2.541}, "bond_angles_degrees": [80.1, 90.5, 106.6, 108.5, 110.0, 155.4], "iao_charge": 0.94, "iao_charge_in_the_clean_stack": 1.32}, {"atom": "Al88", "bonds_angstrom": {"O200": 1.77, "O165": 1.823, "O135": 1.937, "Al77": 2.541}, "bond_angles_degrees": [76.1, 80.9, 99.0, 101.0, 105.8, 151.6], "iao_charge": 0.89, "iao_charge_in_the_clean_stack": 1.32}, {"atom": "Al103", "bonds_angstrom": {"O118": 1.802, "O197": 1.86, "O174": 1.862, "O205": 1.874, "O207": 2.007}, "iao_charge": 1.25, "iao_charge_in_the_clean_stack": 1.27}], "distances_across_the_defect_angstrom": {"Al77–Al88": 2.54, "Al88–Al103": 3.44, "Al77–Al103": 3.45}, "largest_move_of_a_host_atom_angstrom": {"within 5 Å": 0.2, "beyond": 0.13}, "localised_orbitals": [{"eV": -0.24, "spin": "both", "filling": 1.0, "share_on_the_near_atoms": 0.93, "largest_shares": {"Al88": 0.29, "Al77": 0.26, "O146": 0.06, "O118": 0.05}}], "included_correction_for_periodic_images_eV": 0.0, "near_atoms_angstrom": {"Al77": [-1.16, -1.02, 0.39], "Al88": [-0.78, 1.48, 0.15], "Al103": [2.05, -0.29, -0.64], "O118": [2.12, 0.15, 1.11], "O211": [-1.6, -1.68, -1.2], "O197": [1.67, 1.25, -1.6], "O135": [-2.15, 1.09, -1.16], "O186": [0.25, -0.97, 2.64], "O174": [1.55, -1.27, -2.14], "O200": [-0.03, 2.88, -0.64], "O177": [-0.81, -2.66, 0.99], "O146": [-2.69, -0.4, 1.14], "O207": [2.13, -2.1, 0.23], "Al94": [-0.15, -1.9, -2.32], "O153": [0.7, 2.01, 2.17], "Al67": [1.89, -1.53, 1.91], "O165": [-2.23, 2.14, 1.04], "O205": [3.85, -0.36, -1.16]}}, "change of HSE06's formation energy in a cell of twice the area, eV": -0.02, "higher_forms_without_the_electronic_search": {"r²SCAN": [{"eV_higher": 0.77, "net_spin_moment_mu_B": 0, "new_bonds_angstrom": {"Al50–O137": 2.04, "Al77–O169": 1.84}, "broken_bonds_angstrom": {"Al100–O169": 3.15, "Al108–O137": 2.73}}]}}], "to_add_to_HSE06's_formation_energies_eV": {"with O from amorphous Al₂O₃ that is in equilibrium with the element Al": -5.04}, "agreement_of_the_functionals": {"formation_energies_of_one_sign": "3 of 3"}, "run_times": ["r²SCAN relaxation in our DFT code, 18 runs (219 to 220 atoms): 133 to 1,348 s each on 16 vCPUs (AMD EPYC, AMD EPYC 9755, Intel Xeon, Intel Xeon 6975P-C).", "search of the defect's forms with the learned potential PET-MAD, 2 runs (219 atoms): 317 to 352 s each on 16 vCPUs (AMD EPYC, Intel Xeon).", "r²SCAN single point with a search for lower states in our DFT code, 4 runs (219 to 220 atoms): 279 to 415 s each on 16 vCPUs (AMD EPYC, Intel Xeon, Intel Xeon 6975P-C).", "r²SCAN rough single points on the proposed forms in our DFT code, 4 runs (219 atoms): 97 to 264 s each on 16 vCPUs (AMD EPYC, Intel Xeon).", "relaxations with a learned potential, and not DFT, 6 runs (219 atoms): 8 to 15 s each on one shared H100.", "r²SCAN single point with a search for lower states in our DFT code (219 atoms): 19 s on one H100.", "HSE06 relaxation in our DFT code, 2 runs (220 to 440 atoms): 34 to 50 s each on one H200.", "HSE06 single point with a search for lower states in our DFT code (220 atoms): 45 s on one H200.", "HSE06 relaxation in our DFT code, 7 runs (219 to 439 atoms): 18 to 112 s each on one H100.", "HSE06 single point with a search for lower states in our DFT code, 5 runs (219 atoms): 38 to 115 s each on one H100.", "HISS single point with a search for lower states in our DFT code, 4 runs (219 to 220 atoms): 54 to 72 s each on one H100.", "TASK single point with a search for lower states in our DFT code, 3 runs (219 atoms): 13 to 21 s each on one H100.", "TASK single point with a search for lower states in our DFT code (220 atoms): 304 s on 16 vCPUs (AMD EPYC).", "r²SCAN relaxation in our DFT code (220 atoms): 19 s on one H100."]}